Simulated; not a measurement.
{"formula": "Na3PdBr6", "space_group": "R-3", "property": "Bader charges", "method": {"name": "r²SCAN+rVV10, with Bader's analysis of the density", "program": "our DFT code", "known_error": "In our tests on over 100 crystals, our DFT code's and VASP's mean charges of an element differed by 0.01 e in the median, and by about 0.3 e at most, in perchlorates, where our DFT code's match a calculation with all the electrons."}, "notes": ["Sites are numbered by element in the order of the structure's list, and are given only where an element's atoms differ by 0.05 e or more.", "A Bader charge is not an oxidation state: in a salt it's usually smaller, and in an alloy it also counts how the atoms share the space.", "Our own script averages the atoms' charges, and gives any maximum of the density on a bond between two like atoms of a non-metal or metalloid to those atoms.", "The remaining notes are on the crystal's structure and ground state.", "Without a U, r²SCAN+rVV10 can turn an insulating oxide or halide with moments into a metal.", "r²SCAN+rVV10 can give a metal moments that are too large, or that the real one lacks, and can choose the wrong order."], "caution": "Some of these results are doubtful; see the notes after them.", "values": {"mean_charges_e": null}, "structure": {"cell": {"a": 11.57, "c": 14.348}, "sites": [["Na", "18f", 0.059, 0.4694, 0.3737], ["Pd", "3a", 0, 0, 0], ["Pd", "3b", 0, 0, 0.5], ["Br", "18f", -0.0051, 0.1825, 0.8972], ["Br", "18f", 0.059, 0.1991, 0.3955]], "relaxed_in": "r²SCAN+rVV10", "starting_structure": "a calculated one from the Alexandria database"}, "ground_state": {"method": "r²SCAN+rVV10", "program": "our DFT code", "energy_above_hull_meV_per_atom": 67, "magnetic_order": "ferromagnetic"}, "notes_on_the_results": {"notes": ["A run for this analysis departs from the ground state's: a moment differs by 0.42 μB. So one of the two isn't converged, or they are in different states. For that reason its figures, which follow, don't count as the crystal's values.", "Bader charges, in e, as each element's mean: Na +0.88, Pd +0.68 and Br −0.55.", "Where an element's atoms differ, their charges by site are: Br1 −0.61 and Br2 −0.49.", "The atoms' regions have mean volumes, in Å³, of: Na 9.9, Pd 15.4 and Br 38.4.", "The remaining notes are on the crystal's structure and ground state.", "The Pd ions lie on a symmetry axis and, by a rough count from the net moment, may have their d level partly filled. Uniform strains that split it led to no clearly lower state, but no run started from a Jahn–Teller distortion that alternates from ion to ion. So r²SCAN+rVV10 could have missed a gap that needs such a distortion, or an order of the orbitals or charges."]}, "run_times": {"this_property": ["Our DFT code, r²SCAN+rVV10 single point with Bader charges (20 atoms, 196 k-points, spin-polarised): 91 s on 16 vCPUs (Intel Xeon)."]}}